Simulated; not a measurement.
{"formula": "CaPdSn2", "space_group": "Cmcm", "property": "surface energy and work function", "of": {"face": "(0 0 1)", "termination": "Sn, with CaPd at 1.52 Å beneath it as cut"}, "method": {"name": "r²SCAN on a slab", "program": "dft", "known_error": "In our r²SCAN tests, work functions were 0.2 eV too low on average and up to 0.7 (37 faces of 16 crystals), and five elements' mean surface energies within 21% of measurement; compounds' are untested."}, "notes": ["The surface stress is rough: in our test on one face of a metal, it went from 0.8 to 1.9 N/m with the mesh and the thickness.", "The slab is bare and stoichiometric. A learned potential (PET-OMat) chose its cut and starting positions, from which r²SCAN relaxed it. A reconstruction may have been missed, and no other thickness was tried.", "The values leave out spin–orbit coupling."], "values": {"surface_energy_J_per_m2": 0.79, "work_function_eV": 4.25, "tensile_surface_stress_averaged_over_directions_N_per_m": 1.8, "outer_atoms_move_out_from_slab_middle_A": {"Sn": -0.15}}, "structure": {"cell": {"a": 4.441, "b": 11.258, "c": 7.439}, "sites": [["Ca", "4c", 0, 0.0693, 0.25], ["Pd", "4c", 0, 0.797, 0.25], ["Sn", "8f", 0, 0.3582, 0.0453]], "relaxed_in": "r²SCAN", "starting_structure": "a calculated one from the Materials Project", "slab": {"atoms": 16, "thickness_A": 14.9, "surface_cell": {"a": 4.44, "b": 6.05, "gamma": 68.5}}}, "ground_state": {"method": "r²SCAN", "program": "dft", "energy_above_hull_meV_per_atom": 0, "magnetic_order": "none"}, "notes_on_the_results": {"notes": ["The cut breaks 16.0 Ca–Sn (3.23 Å), 12.0 Sn–Sn (3.26 to 3.36 Å) and 8.0 Pd–Sn (2.81 Å) bonds per nm², for the two new faces together."]}, "run_times": {"this_property": ["The learned potential PET-OMat, first guess at the structure, which DFT may not use (8 atoms): 12 s on 4 vCPUs (AMD EPYC).", "The learned potential PET-OMat, screening and relaxations of candidate slabs, 3 runs (at most 112 atoms): from 32 s (1 face) to 2.6 min (14 faces) on 16 vCPUs (AMD EPYC), summing to 3.8 min.", "r²SCAN relaxation in a fixed cell, 3 runs (cell with vacuum): from 23 s (16 atoms, 81 k-points, 4 steps) to 66 s (40 atoms, 20 k-points, 6 steps) on 16 vCPUs (AMD EPYC), summing to 2.1 min.", "r²SCAN single point, 6 runs: from 17 s (8 atoms, 1,521 k-points) to 42 s (40 atoms, 40 k-points, cell with vacuum) on 16 vCPUs (AMD EPYC), summing to 2.7 min.", "Together these used 2.3 vCPU-hours.", "These runs were for 3 cuts of its faces together."]}}